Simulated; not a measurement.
{"series": "Adatoms on Cu(100) with In in a quarter of its top layer", "what_changes": "the adatom", "about": "These values are gathered from the members' own records, and the series may have further members that aren't given here. A pair of members is compared in the methods that have both. The methods disagree on it if two put it in opposite orders, each by more than any stated margin, and it's otherwise too close to tell if one is within that margin. Signs are counted likewise. A percentage is null where the mean size is within the margin. Agreement between methods doesn't show that they're right.", "quantities": [{"quantity": "barrier for hopping, in the easiest direction, in eV", "methods_and_checks": ["Plane-wave PAW in the DFT code. Sites and paths were searched on a learned potential that was corrected to each member's first method, and were converged in every semilocal one, while any hybrid's values are single points. A barrier for hopping is the highest saddle on the lowest route that was found from the adatom's lowest site to a copy of it, less that site's energy. On flat faces, mostly of metals, r²SCAN+rVV10's barriers have a median error of 26% against 87 measurements, which misses our mark of 20%. No strained, capped, alloyed or partly covered metal was among them."], "members": [{"member": "Co", "note": "Its own record lists a doubt, and the adatom is only metastable on the surface. A rearranged structure has an adsorption energy of -3.95 eV in r²SCAN+rVV10.", "r²SCAN+rVV10": 0.565, "PBEsol": 0.667, "RPBE": 0.522}, {"member": "Cu", "note": "Its own record lists a doubt, and the adatom is only metastable on the surface.", "r²SCAN+rVV10": 0.529, "PBEsol": 0.544, "RPBE": 0.424}], "agreement": {"margin": 0.02, "all methods": {"on_each_member's_sign": {"agree": 2, "disagree": 0}, "on_each_pair's_order": {"agree": 1, "disagree": 0}}, "PBEsol against r²SCAN+rVV10": {"on_each_member's_sign": {"agree": 2, "disagree": 0}, "on_each_pair's_order": {"agree": 1, "disagree": 0}, "mean_difference": 0.0585, "mean_absolute_difference_as_percent_of_the_mean_size": 10.7, "mean_absolute_difference_in_changes_between_members_as_percent_of_their_mean_size": 241.7}, "RPBE against r²SCAN+rVV10": {"on_each_member's_sign": {"agree": 2, "disagree": 0}, "on_each_pair's_order": {"agree": 1, "disagree": 0}, "mean_difference": -0.074, "mean_absolute_difference_as_percent_of_the_mean_size": 13.5, "mean_absolute_difference_in_changes_between_members_as_percent_of_their_mean_size": 172.2}}}, {"quantity": "adsorption energy, in eV", "methods_and_checks": ["Plane-wave PAW in the DFT code. Sites and paths were searched on a learned potential that was corrected to each member's first method, and were converged in every semilocal one, while any hybrid's values are single points. An adsorption energy is from the clean slab and the free atom, and is negative where the atom binds. Against 26 measured adsorption energies of metal atoms, nearly all on metals, r²SCAN+rVV10's median error is 26% (0.53 eV; always guessing the measured median gives 15%), and it binds too strongly in 21. That misses our mark of 10%."], "members": [{"member": "Co", "note": "Its own record lists a doubt, and the adatom is only metastable on the surface. A rearranged structure has an adsorption energy of -3.95 eV in r²SCAN+rVV10.", "r²SCAN+rVV10": -3.233, "PBEsol": -3.542, "RPBE": -2.504}, {"member": "Cu", "note": "Its own record lists a doubt, and the adatom is only metastable on the surface.", "r²SCAN+rVV10": -3.22, "PBEsol": -3.176, "RPBE": -2.347}, {"member": "Ru", "note": "Its own record lists a doubt, and the adatom is only metastable on the surface. A rearranged structure has an adsorption energy of -5.30 eV in r²SCAN+rVV10.", "r²SCAN+rVV10": -3.819, "PBEsol": -4.452, "RPBE": -3.181}], "agreement": {"margin": 0.02, "all methods": {"on_each_member's_sign": {"agree": 3, "disagree": 0}, "on_each_pair's_order": {"agree": 2, "disagree": 0, "too_close_to_tell": 1}}, "PBEsol against r²SCAN+rVV10": {"on_each_member's_sign": {"agree": 3, "disagree": 0}, "on_each_pair's_order": {"agree": 2, "disagree": 0, "too_close_to_tell": 1}, "mean_difference": -0.299, "mean_absolute_difference_as_percent_of_the_mean_size": 9.6, "mean_absolute_difference_in_changes_between_members_as_percent_of_their_mean_size": 113.0}, "RPBE against r²SCAN+rVV10": {"on_each_member's_sign": {"agree": 3, "disagree": 0}, "on_each_pair's_order": {"agree": 2, "disagree": 0, "too_close_to_tell": 1}, "mean_difference": 0.747, "mean_absolute_difference_as_percent_of_the_mean_size": 21.8, "mean_absolute_difference_in_changes_between_members_as_percent_of_their_mean_size": 39.2}}}]}